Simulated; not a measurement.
{"formula": "Ba3CaNb2O9", "space_group": "P-3m1", "property": "point defect", "of": {"defect": "O vacancy", "site": ["O", "6i", 0.177, 0.823, 0.6867]}, "method": {"name": "r²SCAN supercell at one k-point, searched from several starting structures in PBEsol, corrected for its size, and set against HSE06's band edges", "program": "VASP 6.6.1, with our DFT code for the band edges and the permittivity, and pydefect 0.10.1 for the correction", "known_error": "Seven anion vacancies' levels were 0.6 eV from measured ones on average; formation energies were 0.5 eV off for Schottky and Frenkel pairs, nearly all in halides, and a like calculation of neutral oxygen vacancies was 0.8 eV off."}, "notes": ["The remaining notes are on the crystal's structure and ground state.", "In a wide-gap oxide of Ti, V, Nb, Ta, Mo or W, the gap in r²SCAN is typically 0 to 15% below the measured edge of absorption, by our tests."], "caution": "Some of these results are doubtful; see the notes after them.", "structure": {"cell": {"a": 5.913, "c": 7.303}, "sites": [["Ba", "1a", 0, 0, 0], ["Ba", "2d", "1/3", "2/3", 0.3271], ["Ca", "1b", 0, 0, 0.5], ["Nb", "2d", "1/3", "2/3", 0.8295], ["O", "3e", 0.5, 0, 0], ["O", "6i", 0.177, 0.823, 0.6867]], "relaxed_in": "r²SCAN", "starting_structure": "a calculated one from the Materials Project"}, "values": {"stable_charges": null, "transition_levels": null, "formation_energy_with_fermi_level_at_valence_band_top_eV": null, "formation_energy_with_fermi_level_in_mid_gap_eV": null}, "ground_state": {"method": "r²SCAN", "program": "our DFT code", "energy_above_hull_meV_per_atom": 0, "magnetic_order": "none"}, "notes_on_the_results": {"notes": ["Charges from +2 to 0 were calculated, in a supercell of 90 atoms whose images lie 10.2 Å apart. There, at one mean-value k-point, away from Γ, VASP relaxed eight defect structures with PBEsol, and then, with r²SCAN, the best at each charge that the defect held. A relaxation stops, often at its first step in the second functional, once it is predicted to gain under 4 meV more in the first or 8 meV in the second, and that gain is counted. One that runs out of steps may have up to 50 meV left. The size correction (after Kumagai and Oba) uses a static permittivity of 36 to 102 by axis. Of two sites it is on the one that is lowest at a charge of +2, by 0.28 eV in PBEsol. Its other charges were started only there, and on another site its levels may differ.", "The band edges are HSE06's, by our DFT code, 4.3 eV apart. Aligned by the mean electrostatic potential, HSE06's valence-band top lies 0.72 eV below r²SCAN's, and its conduction-band bottom 0.32 eV above r²SCAN's, whose gap is 3.26 eV with the supercell's settings. Unless it is said below, a deep level stays put while those edges move, so its depth changes by that edge's shift.", "The defect's levels aren't settled, since the perfect crystal itself gains by the distortion that the defect sets off.", "What follows is what came out all the same, and none of it is settled. Started from the distortion around one of the defect's states, the perfect supercell falls by 0.18 eV in PBEsol, and each state's energy may hold a gain of that kind. As the Fermi level rises through the gap, the defect's charge goes from +2 to +1, then 0. (+2/+1) lies 3.67 eV above the valence-band top and 0.63 eV below the conduction-band bottom. (+1/0) lies 3.98 eV above the valence-band top and 0.32 eV below the conduction-band bottom.", "At a charge of +2, its nearest Nb (at first 1.91 Å away) moves about 0.1 Å outwards, and its nearest Ca (at first 2.27 Å away) moves about 0.05 Å outwards. At a charge of +1, with one unpaired electron and 51% of the atoms' spin on one Nb, its nearest Nb (at first 1.91 Å away) moves by under 0.05 Å on average, and its nearest Ca (at first 2.27 Å away) moves by under 0.05 Å on average. At a charge of 0, its nearest Nb (at first 1.91 Å away) moves by under 0.05 Å on average, and its nearest Ca (at first 2.27 Å away) moves about 0.05 Å inwards.", "Formation energy, not settled: −2.31 eV with the Fermi level in mid-gap (−6.61 eV at the valence-band top and 1.04 eV at the conduction-band bottom), under the conditions of growth that favour the defect most, with a chemical potential, counted from the element at 0 K, of −5.14 eV for O, in equilibrium with elemental Nb, solid CaO from the Materials Project and solid BaO from the Materials Project. Under the conditions that favour it least, it costs 4.04 eV more. Where the energy is below zero, the defect would form until it had moved the Fermi level.", "At a charge of +1 the defect can capture a hole from the valence-band top, which frees 3.67 eV. Its luminescence isn't settled, since its levels aren't, so these numbers are only for information. The atoms then move, by 5.6 amu^½ Å in mass-weighted distance, and give 1.28 eV to phonons, so the emission peaks at 2.39 eV. Of that relaxation, 0.36 eV is the correction for the cell's size, mostly for the ions' polarisation beyond it. The motion and its forces are only those within the cell. By the forces that set off that motion, the phonons' mean energy is 56 meV, and so the Huang–Rhys factor is 23. That makes the band 0.63 eV wide at half its height in the cold, and 0.71 eV at 300 K. The two states' parabolas cross 1.1 eV up, which is the classical barrier to capture without light. Any error in HSE06's gap passes into these energies.", "No run was made at a negative charge, since the search stops where PBEsol shows no level of the defect's own for more electrons, so such a state isn't ruled out."]}, "run_times": {"this_property": ["Our DFT code, r²SCAN single point (15 atoms, 4×4×4 k-mesh): 28 s on 4 vCPUs (AMD EPYC 7R43).", "Our DFT code, HSE06 single point with band energies (15 atoms, 36 k-points, bands at 1 k-point): 41 s on 16 vCPUs (Intel Xeon).", "Our DFT code, r²SCAN single point with band energies (15 atoms, 100 k-points, bands at 4 k-points): 19 s on 4 vCPUs (Intel Xeon Platinum 8259CL).", "Our DFT code, r²SCAN DFPT Γ-point phonons, permittivity and Born charges with their ground state (15 atoms, 4×4×4 k-mesh, further k-points of its own for the field's response): 33 s on 16 vCPUs (AMD EPYC).", "pydefect, finite-size charge corrections, 12 runs: 2 to 7 s each on 4 vCPUs, summing to 38 s.", "Its runs, timed or not, include those on the perfect crystal, and any on an element, but not those behind its hull of competing phases."]}}